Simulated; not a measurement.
{"material": "amorphous SiO₂/largely crystalline HfO₂ with an oxide layer of 75% Rb and 25% U", "family": "dipole layers between amorphous silica and largely crystalline hafnia", "design": {"dopant": "Rb", "codopant": "U", "share": 25}, "added_cations_1e14_per_cm2": {"Rb": 5.44, "U": 1.81}, "method": "Learned potentials made this structure. NEP89 quenched the two films, and PET-MAD relaxed them, and then, with every mass set to 25 u, melted the middle of the stack at 5000 K, held it at 3200 K for 4.5 ps, cooled it to 1400 K in 9 ps and then to 100 K, and relaxed it. r²SCAN at 500 eV (PAW, Γ point, dipole correction) then relaxed it for up to 12 steps, towards 0.12 eV/Å. Atoms tagged 0 stayed where the potentials put them, and those tagged 2 moved as one body. The undoped stacks' and crystalline oxides' values were calculated beforehand in the DFT code, with the same PAW files. A threshold shift is the vacuum step of a blank, which is the same stack with a layer of HfO₂, less this stack's.", "check_against_measurements": "This method missed its check: for six elements, differences between mean shifts were 0.32 V off, where 0.25 was allowed and predicting no change gives 0.44. That supports a large change's direction, and not its size. The other quantities are unchecked. No measured shift was compared for Rb. No measured shift was compared for U.", "limits": "There is no silicon channel, gate metal or fixed charge, and the layer was put at the interface by hand. The potentials have no explicit long-range electrostatics. PET-MAD's energies favour large dipoles more than r²SCAN's do, so it probably exaggerates differences between layers. The slab's free faces can set its gap. The melt's height is fixed by an assumed volume for each oxide, which the added thickness mostly repeats.", "note": "This is one small glass. Its step scatters from glass to glass by 0.6 to 1.2 V, depending on the layer, so only the mean of many is a prediction. A state's shares are as the DFT code divides it among the atoms, and another division would give other shares.", "zero_of_the_shifts": "The blank only adds HfO₂ to HfO₂, which should shift nothing, yet its vacuum step lies 0.26 ± 0.05 V from that of the stack with no layer, for an unknown cause. So the zero of these shifts is unsure by about that much, and those from the blank were mostly more negative than the measured ones.", "threshold_shift_of_all_cells_V": {"mean": -1.321, "standard_error": 0.109, "cells": 113, "mean_from_the_stack_with_no_layer": -1.048}, "r2SCAN": {"vacuum_step_hafnia_less_silica_eV": 0.655, "slab_gap_eV": 1.687, "highest_filled_state_shares": {"Si": 0.0, "O": 0.95, "Hf": 0.04, "U": 0.0, "Rb": 0.0}, "lowest_empty_state_shares": {"Si": 0.0, "O": 0.11, "Hf": 0.0, "U": 0.89, "Rb": 0.0}, "threshold_shift_V": -2.96, "largest_force_left_eV_per_angstrom": 0.113, "dopants": {"Rb": {"effective_coordination_number": 7.24, "oxygen_bond_angstrom": 2.995, "share_of_its_oxygens_on_Si": 0.46, "share_of_its_oxygens_on_Hf": 0.56}, "U": {"effective_coordination_number": 4.22, "oxygen_bond_angstrom": 2.027, "share_of_its_oxygens_on_Si": 0.33, "share_of_its_oxygens_on_Hf": 0.58}}, "Si_O_Si_bridges": 44, "oxygens_on_one_Si": 8, "O_O_bonds": 0}, "structure_from_the_learned_potentials": {"cell_angstrom": [10.5, 10.5, 30.0], "elements": "Si O Si Si Si O O Si O O Si O O O O O Si O Si O O O O Si O Si Si O O O O Si O O O Si Si Si O O O Si Si Si Si O Si O O O O O O Si O O Si O O O O O O O O O Si O O Si O O Hf Hf O O O O Hf O Hf O O O O O O O Hf O O O O Hf Hf O O O Hf Hf O O Hf Hf O O O Hf O O O O O O O Hf Hf O Hf O O O O O O O O Hf O Hf O Hf Hf O O Hf O Hf O Hf O Hf Hf O O O O O U Rb O O Rb Rb Rb O O Rb U Rb O", "tags": "00010100000110000111010101100011010000111011011010101100001101001110101121222121112211121121222212212221221122112221221111221112121121122122111111111111111111111", "positions_angstrom": [[4.517, 4.554, 6.333], [3.075, 4.313, 7.027], [4.161, 9.939, 6.35], [6.119, 8.212, 11.695], [8.043, 7.101, 6.416], [4.356, 0.716, 10.37], [4.951, 3.144, 5.677], [3.866, 0.668, 8.831], [1.1, 3.578, 8.693], [8.564, 9.489, 8.782], [5.426, 1.963, 6.694], [0.435, 10.366, 13.046], [10.312, 3.029, 13.374], [9.339, 2.092, 8.422], [1.422, 2.11, 6.586], [8.844, 5.83, 5.82], [1.598, 0.598, 7.167], [6.258, 7.037, 12.701], [4.074, 2.233, 14.162], [7.398, 8.132, 10.627], [9.036, 8.365, 6.478], [2.464, 7.314, 9.728], [6.899, 2.22, 7.259], [9.282, 10.281, 12.834], [2.257, 0.732, 8.645], [3.943, 6.878, 10.378], [8.807, 8.772, 10.2], [7.51, 6.721, 7.914], [4.508, 1.939, 8.048], [8.569, 0.456, 6.525], [3.067, 10.334, 12.448], [1.182, 7.957, 10.591], [5.689, 4.797, 7.44], [1.396, 9.569, 10.724], [2.621, 10.382, 6.131], [6.006, 6.187, 8.212], [9.541, 4.578, 6.535], [8.461, 1.982, 7.04], [5.826, 9.781, 12.215], [5.148, 5.977, 9.62], [10.14, 7.789, 10.04], [9.264, 9.726, 7.314], [2.12, 5.854, 12.526], [9.194, 2.16, 14.248], [1.624, 3.633, 7.14], [1.372, 1.781, 11.535], [1.554, 0.172, 11.918], [5.227, 0.574, 5.879], [4.721, 8.21, 10.765], [0.638, 4.596, 6.276], [1.39, 4.496, 11.937], [5.017, 7.252, 7.492], [3.099, 1.216, 14.943], [4.576, 0.266, 11.96], [9.304, 4.631, 8.169], [4.519, 5.859, 5.342], [5.155, 7.275, 5.865], [0.322, 10.137, 7.359], [8.678, 9.207, 13.843], [4.878, 1.603, 12.842], [6.736, 7.377, 5.481], [1.237, 7.161, 12.014], [4.384, 8.617, 5.444], [4.37, 9.854, 7.99], [9.138, 9.918, 11.273], [9.925, 3.401, 10.67], [0.493, 3.146, 11.924], [8.979, 3.137, 6.018], [8.26, 3.171, 15.066], [10.008, 3.449, 9.054], [3.464, 3.615, 13.549], [8.576, 1.242, 13.017], [3.759, 3.039, 23.138], [2.109, 6.957, 20.471], [9.002, 1.628, 22.652], [3.761, 1.666, 24.612], [2.011, 4.156, 22.835], [3.749, 8.238, 20.87], [0.26, 3.042, 23.133], [7.308, 5.659, 20.517], [7.676, 4.678, 18.745], [1.853, 5.261, 19.261], [5.507, 1.628, 22.652], [3.757, 6.926, 24.583], [3.642, 2.951, 20.952], [3.81, 5.714, 20.745], [9.104, 8.582, 19.176], [2.014, 9.413, 22.824], [5.583, 6.719, 20.466], [0.891, 10.478, 20.162], [7.259, 4.487, 24.656], [9.583, 5.457, 19.608], [3.756, 4.484, 24.658], [0.262, 8.296, 23.104], [5.507, 5.634, 24.221], [9.008, 4.154, 22.841], [6.871, 8.253, 15.977], [3.765, 9.722, 24.642], [9.012, 0.372, 24.229], [10.5, 9.804, 18.475], [5.507, 4.154, 22.846], [0.261, 4.487, 24.65], [7.262, 8.293, 23.108], [3.699, 4.158, 19.417], [0.258, 6.926, 24.576], [5.505, 6.881, 22.63], [9.605, 1.071, 15.381], [8.894, 7.169, 20.516], [5.516, 9.411, 22.826], [2.011, 6.886, 22.625], [4.149, 10.01, 17.159], [7.197, 2.825, 18.446], [7.256, 1.668, 24.613], [0.263, 9.724, 24.642], [0.261, 1.668, 24.603], [8.415, 2.081, 17.008], [3.763, 8.294, 23.105], [7.256, 6.927, 24.584], [5.872, 6.923, 16.966], [4.434, 2.748, 17.926], [9.501, 0.953, 18.268], [7.27, 0.508, 16.649], [9.003, 6.883, 22.626], [7.266, 9.723, 24.647], [3.521, 0.516, 19.487], [1.999, 8.174, 18.786], [2.005, 2.692, 18.832], [2.011, 5.634, 24.214], [5.409, 7.92, 18.759], [7.256, 3.04, 23.139], [0.407, 2.881, 20.937], [8.339, 9.61, 15.815], [9.009, 5.634, 24.216], [0.318, 7.686, 21.04], [7.535, 5.9, 17.246], [5.514, 0.372, 24.23], [2.015, 1.63, 22.65], [0.334, 3.886, 19.24], [9.012, 9.411, 22.824], [2.015, 0.372, 24.228], [7.125, 8.123, 21.035], [2.016, 1.477, 20.562], [3.732, 9.139, 18.893], [4.985, 2.883, 15.334], [2.333, 6.032, 14.09], [3.828, 6.459, 16.775], [5.542, 5.65, 15.134], [3.515, 5.918, 11.626], [3.818, 4.854, 15.436], [0.506, 6.342, 16.836], [2.413, 3.941, 16.281], [9.988, 8.945, 16.64], [8.311, 6.369, 14.332], [6.431, 4.157, 12.794], [2.319, 8.999, 15.033], [1.676, 0.359, 17.25], [5.467, 5.178, 18.864], [3.597, 3.485, 10.396], [3.238, 1.43, 17.222], [7.09, 0.327, 19.976], [9.543, 3.75, 17.754]]}, "structure_after_r2SCAN": {"cell_angstrom": [10.5, 10.5, 30.0], "elements": "Si O Si Si Si O O Si O O Si O O O O O Si O Si O O O O Si O Si Si O O O O Si O O O Si Si Si O O O Si Si Si Si O Si O O O O O O Si O O Si O O O O O O O O O Si O O Si O O Hf Hf O O O O Hf O Hf O O O O O O O Hf O O O O Hf Hf O O O Hf Hf O O Hf Hf O O O Hf O O O O O O O Hf Hf O Hf O O O O O O O O Hf O Hf O Hf Hf O O Hf O Hf O Hf O Hf Hf O O O O O U Rb O O Rb Rb Rb O O Rb U Rb O", "tags": "00010100000110000111010101100011010000111011011010101100001101001110101121222121112211121121222212212221221122112221221111221112121121122122111111111111111111111", "positions_angstrom": [[4.517, 4.554, 6.333], [3.075, 4.313, 7.027], [4.161, 9.939, 6.35], [6.192, 8.326, 11.71], [8.043, 7.101, 6.416], [4.389, 0.743, 10.341], [4.951, 3.144, 5.677], [3.866, 0.668, 8.831], [1.1, 3.578, 8.693], [8.564, 9.489, 8.782], [5.426, 1.963, 6.694], [0.507, 10.545, 13.022], [10.486, 3.22, 13.356], [9.339, 2.092, 8.422], [1.422, 2.11, 6.586], [8.844, 5.83, 5.82], [1.598, 0.598, 7.167], [6.262, 7.163, 12.731], [4.159, 2.462, 14.001], [7.522, 8.204, 10.722], [9.036, 8.365, 6.478], [2.549, 7.451, 9.734], [6.899, 2.22, 7.259], [9.352, 10.503, 12.835], [2.257, 0.732, 8.645], [4.024, 6.994, 10.377], [8.89, 8.894, 10.248], [7.51, 6.721, 7.914], [4.508, 1.939, 8.048], [8.569, 0.456, 6.525], [3.144, 10.444, 12.459], [1.279, 8.084, 10.62], [5.689, 4.797, 7.44], [1.485, 9.698, 10.736], [2.621, 10.382, 6.131], [6.006, 6.187, 8.212], [9.541, 4.578, 6.535], [8.461, 1.982, 7.04], [5.894, 9.899, 12.199], [5.196, 6.03, 9.63], [10.233, 7.936, 10.076], [9.264, 9.726, 7.314], [2.236, 5.973, 12.536], [9.347, 2.391, 14.23], [1.624, 3.633, 7.14], [1.498, 1.922, 11.5], [1.646, 0.316, 11.915], [5.227, 0.574, 5.879], [4.849, 8.313, 10.702], [0.638, 4.596, 6.276], [1.488, 4.653, 11.856], [5.017, 7.252, 7.492], [3.139, 1.514, 14.79], [4.638, 0.37, 11.94], [9.304, 4.631, 8.169], [4.519, 5.859, 5.342], [5.155, 7.275, 5.865], [0.322, 10.137, 7.359], [8.742, 9.478, 13.884], [4.943, 1.769, 12.7], [6.736, 7.377, 5.481], [1.34, 7.285, 12.034], [4.384, 8.617, 5.444], [4.37, 9.854, 7.99], [9.185, 10.098, 11.271], [9.974, 3.463, 10.67], [0.613, 3.288, 11.888], [8.979, 3.137, 6.018], [8.431, 3.432, 15.029], [10.008, 3.449, 9.054], [3.661, 3.89, 13.404], [8.704, 1.495, 12.983], [4.117, 3.607, 23.028], [2.458, 7.511, 20.368], [9.36, 2.196, 22.543], [4.119, 2.235, 24.503], [2.37, 4.725, 22.726], [4.093, 8.823, 20.769], [0.618, 3.61, 23.024], [7.667, 6.139, 20.475], [8.021, 5.071, 18.718], [2.122, 5.798, 19.229], [5.866, 2.196, 22.542], [4.115, 7.494, 24.474], [3.969, 3.542, 20.779], [4.164, 6.29, 20.575], [9.414, 9.042, 19.072], [2.372, 9.981, 22.714], [5.968, 7.241, 20.394], [1.305, 11.002, 20.04], [7.618, 5.055, 24.547], [9.9, 5.954, 19.455], [4.114, 5.052, 24.549], [0.621, 8.865, 22.995], [5.866, 6.203, 24.112], [9.366, 4.722, 22.732], [7.117, 8.476, 16.073], [4.123, 10.291, 24.533], [9.37, 0.94, 24.12], [10.852, 10.237, 18.425], [5.865, 4.723, 22.737], [0.62, 5.055, 24.541], [7.62, 8.861, 22.999], [3.999, 4.759, 19.225], [0.617, 7.495, 24.466], [5.863, 7.45, 22.52], [9.772, 1.317, 15.348], [9.247, 7.644, 20.423], [5.875, 9.979, 22.718], [2.37, 7.454, 22.516], [4.381, 10.529, 17.011], [7.466, 3.216, 18.465], [7.615, 2.237, 24.504], [0.622, 10.292, 24.533], [0.62, 2.236, 24.494], [8.631, 2.416, 17.021], [4.122, 8.862, 22.996], [7.615, 7.495, 24.475], [6.111, 7.059, 16.999], [4.6, 3.48, 17.583], [9.77, 1.32, 18.224], [7.498, 0.817, 16.726], [9.362, 7.451, 22.517], [7.624, 10.292, 24.538], [3.898, 1.116, 19.294], [2.387, 8.714, 18.652], [2.312, 3.217, 18.699], [2.369, 6.203, 24.105], [5.644, 8.328, 18.613], [7.615, 3.608, 23.03], [0.75, 3.395, 20.839], [8.529, 9.886, 15.903], [9.367, 6.202, 24.107], [0.666, 8.226, 20.908], [7.869, 6.168, 17.126], [5.873, 0.94, 24.122], [2.373, 2.198, 22.541], [0.658, 4.374, 19.156], [9.37, 9.98, 22.715], [2.373, 0.941, 24.119], [7.475, 8.64, 20.909], [2.39, 2.037, 20.453], [4.101, 9.682, 18.823], [5.135, 3.029, 15.17], [2.448, 6.178, 14.099], [4.002, 6.287, 17.057], [5.66, 5.928, 15.198], [3.615, 6.066, 11.634], [3.969, 5.02, 15.447], [0.602, 6.689, 16.739], [2.488, 4.052, 16.061], [10.292, 9.318, 16.591], [8.427, 6.686, 14.286], [6.648, 4.29, 12.906], [2.301, 9.411, 15.103], [1.91, 0.865, 17.206], [5.902, 5.679, 18.79], [3.806, 3.572, 10.48], [3.494, 1.905, 17.074], [7.553, 0.862, 20.124], [9.807, 4.093, 17.731]]}, "run_times": ["melt and quench of 2 cells with the learned potential PET-MAD, 64 runs (161 atoms): 2,244 to 7,553 s each on 4 vCPUs (AMD EPYC, Intel Xeon).", "r²SCAN relaxation, 122 runs (161 atoms): 326 to 2,683 s each on 16 vCPUs (AMD EPYC, Intel Xeon).", "HSE06 single point, 2 runs (161 atoms): 611 to 837 s each on 16 vCPUs (AMD EPYC)."]}